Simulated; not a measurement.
{"film": "Ni", "face": "Ni(111)", "precursor": "Ni(CH2CHCH2)2", "co_reactants": ["HCHO"], "about": "A calculated cycle of thermal atomic layer deposition (ALD), in growth on one face of the film itself, so it says nothing of nucleation on another material. Its values are calculated, and use a measurement only where they say so. The precursor and the process may never have been tried, and volatility wasn't calculated. * marks an adsorbed species, (g) a gas and (s) a solid. Formulas show which atoms are joined, and no multiple bonds.", "caveat": "In rev-vdW-DF2's tests of this slab with Cl, CO and an adatom, a finer k-mesh than the energies' moved an energy of adsorption by up to 0.01 eV (0.8%), a wider cell (where the site was the same) by 0.007 eV (0.4%), and more held layers by 0.01 eV (0.6%), where the percentages are of those energies' mean size. r²SCAN+rVV10 makes the clean slab a stronger magnet than rev-vdW-DF2 does (0.81 μB an atom against 0.65), and can stand apart on it: counted from CH₄ and H₂, it puts a C atom 0.48 eV higher, against at most 0.13 on the pure metals without spin.", "series": ["Thermal ALD on Ni(111) with HCHO, in which the metal's precursor changes", "Thermal ALD on Ni(111) from Ni(CH2CHCH2)2, in which the co-reactant changes", "Thermal ALD from Ni(CH2CHCH2)2 and HCHO, in which the film or its face changes"], "conditions": "Ni(CH2CHCH2)2 at 10 Pa for 2 s, then HCHO at 100 Pa for 10 s, each followed by 5 s in vacuum.", "method": {"slab": "The slab was cut from the crystal at rev-vdW-DF2's lattice (a = 3.497 Å), and is 6.1 Å thick, with its lowest 50% of atoms held. It's a magnet in rev-vdW-DF2, with up to 0.7 μB on an atom, and the learned potentials that proposed its structures take no spin.", "dft": "Plane-wave PAW DFT in our DFT code. Each adsorbed fragment and each step was calculated alone on a slab about 11 to 14 Å wide. Learned potentials proposed poses and paths, and rev-vdW-DF2 gave the structures and the adsorbates' harmonic vibrations. r²SCAN+rVV10, optB88-vdW and RPBE are single points on those. optB88-vdW is close kin to rev-vdW-DF2, so their agreement shows little. RPBE has no dispersion, and can leave a molecule unbound on those structures, which acts as a false barrier to its landing, so its kinetics means little for bulky precursors.", "network": "The steps were listed by rule: the loss of each ligand, the scissions of small fragments, chosen transfers of H and of ligands, and the ways to volatile products. A step outside that list may be faster. A metal complex or silane that any of our cycles doses is taken only in the pose in which it lands, even where a step makes it on the face. Some have a form that is lower by 0.2 to about 2 eV, so such a step can be far too slow. A larger ligand breaks down only by the one or two routes that a rough search with the learned potential PET-MAD found easiest, and takes H in one order. That choice matters: for one Ru precursor, adding other cycles' carbon fragments cut the growth 7 to 600 times, and the precursor's own deposition thousands of times.", "rates": "Harmonic transition-state theory, on the adsorbates' own modes less a saddle's lowest, with those under 50 cm⁻¹ raised to that, and ideal gases with their full entropy. There's no tunnelling, and equivalent paths count once. Diffusion and a molecule's landing in its adsorbed state are assumed to have no barrier. An atom joins or leaves a solid, with no barrier, as a bare adatom. On a flat face a lone one usually lies well above the solid, so the last ligand may leave more easily at a real step or island. A metal atom can also do so with one of the face's O, as at a kink, and in a further run with one halogen. Either can give etching, which may or may not be real. Where DFT's layers of a compound film's own elements, or of Al or Zn, gather into islands, atoms also pass straight between those and the solids, which can speed etching as well as growth, though a step's values are a lone adatom's. Other atoms first have to leave theirs.", "simulation": "Our own mean-field rate equations, with 15 sites a nm² and nothing fitted to measurements, ran from the clean face for up to 100 cycles. Residues can go on building up for thousands, so even a growth that isn't marked as still changing may later fall, or stop. By-products never return, one with a metal, Si or B but no C or H leaves no faster than its vapour pressure in that functional allows (where it isn't also a reactant, and the calculated solids and 100 Pa of O2 can make it up; RPBE's is often many powers of ten above the others', and can give false etching), and the face keeps its structure. In a cycle, residues stay on top and block the face, and a solid that their chemical potentials favour is only noted. The precursor was also run by itself, on the steps that all its cycles on this face share, and once more with its metal's carbides, nitrides, oxides and phosphides free to grow and one atomic layer of the film within reach. Any carbon of its own can also become graphite, with no barrier, in a third such run, and in no other. In those three its own O, and its N except on a nitride, are crowded as its other fragments are. No other solid has a surface of its own, so the model can miss the growth of an oxide that ends a real window. The cycles ended sooner only where they repeated exactly, or were very slow to integrate. Any others are marked as still changing if their deposit varied by over 5% plus 0.005 atoms a nm² in the last 30, unless they swing. A swing's mean can depend on the time steps. Bare foreign adatoms that are under 1e-20 a site name no solid, unless the face also holds islands of them, or bare carbon chains.", "crowding": "A fragment's binding weakens as in DFT's layers of it, or of one with the same two or more atoms other than H, and steeply beyond the densest, which a small cell can make too sharp for a large ligand. Any other, and NH3, is raised by the layer's spreading pressure times its van der Waals footprint, and if it's volatile by at most its binding. Any attraction in DFT's layers is left out, unless single atoms gather into islands. A gas with a calculated vapour pressure counts as volatile above 1e-4 Pa, a sharp switch that can itself start or stop the growth. Only this cycle's own layers lend their curves, so another cycle on this face may crowd the same fragment differently. A molecule that may lie on top of the layer takes almost no room, so one that evaporates slowly can pile up past a layer. A metal complex's saddle is raised as its reactants are, and any other by the mean of its two sides. There are no hydrogen bonds between unlike species, so NH3 and H2O are hindered too much. In 5678 of our rev-vdW-DF2 calculations of a fragment or a saddle in a layer of another, made after this rule was chosen, the mean rise was 0.52 eV, and 0.80 eV by this rule, whose mean error was 0.50 eV (77% of the rises' mean size). 40% of those layers were of O, CO, Cl or F, and 75% on pure metals. A full layer can jam, since a step's products need their whole size in it, which can give a false lack of growth. Growth can be very sensitive to those sizes: making one residue 7% smaller cut one cycle's a hundredfold, and giving fragments that differ only in H their own sizes, in place of one, moved some onsets by over 200 K, in several functionals alike. The model also assumes that H crowds only H, that bare metal atoms crowd only each other, that a co-reactant's own O, N, halogen, Si, B, Al or Zn species crowd only each other (but for O beside a halide or oxide precursor), and that all the rest crowd each other. In DFT's layers those groups do crowd each other. The assumption stands in for a real layer's defects and for reactions on top of it, so the groups' amounts can add up to more than a real face holds. One further run has a single group. Where a layer was calculated in two cells, and its lone fragment binds more strongly in the wider one than in the narrower, that gain is left out, as is any smaller repulsion."}, "checks_against_measurements": ["This model missed our pass mark against published processes (70% of each outcome right, and temperatures within 50 K, better than guessing their median and 75% in order). So did an earlier version, whose cases guided its changes. It ran at its own doses, on flat faces, and is fitted to no case, but wasn't built blind to any. Growth counted, self-limited or not, at any temperature that the paper tried, unless one foreign solid stayed favoured. The figures are rev-vdW-DF2's. Its new cases are too few for a pass. Of 6 processes that grew the metal, it grew it in 3, but all of those are just old cases with one more dose. In 6 that grew an oxide or a nitride, it grew no metal, but nothing else either. For 7 precursors, its temperatures of decomposition were a mean 219 K from the published ones (42% of the absolute temperature; +162 K with its sign), or 120 K (23%; +40 K) if their carbon can become graphite, against 85 K for guessing their median. Many of the published ones are only upper bounds, and one is disputed. On the old cases, which are no test of the changes, it grew the metal in 19 of the 24 that did (RPBE in 4, and rev-vdW-DF2 in 2 if every adsorbate crowds every other), and wrongly in 3 of the 11 that didn't. It was off by 78 K (16%; +58 K) in 18 lowest reported temperatures of growth, against 47 K for guessing, and by 267 K (50%; +255 K) in 8 of decomposition, or 126 K (24%; +37 K) with graphite, against 86 K. Temperatures outside 50 to 650 °C count as those ends, and without graphite 9 of the 15 precursors didn't decompose below 650 °C. Most of the processes that grew the metal burn the ligands of Ru, Rh or Ir, and none confirms the model's growth from a chloride, or of a silicide or an aluminide.", "The model also missed our pass mark on published processes for Co, Cu, Ni, Pt, W and four nitrides, with no silicide or aluminide among them. They were listed beforehand, but the model was then changed after runs on closely related cycles, and a few weren't calculated. In rev-vdW-DF2 it grew the metal in 13 of 15 that did (7 if every adsorbate crowds every other, and 4 in RPBE), though two of those were only a Cu precursor's own decomposition. The count stayed at 13 until more of nitrogen's steps were added, which made it 14, but that came after these results had been seen, so the gain is no test. It grew the metal in just 2 of 12 more that had been set aside as poorer tests. It grew a conducting nitride in 2 of 10 that did, and only from 450 °C. Of 28 that gave an oxide, another nitride or nothing, it wrongly grew the conductor in 11 (4 with that crowding), and nothing in 14. With O₂ or O₃ as the only co-reactant, all 12 processes of Co, Cu, Ni and W really gave oxides, but it gave the metal in 7. It was off by a mean 122 K (23% of the absolute temperature; +89 K with its sign) in 11 lowest reported temperatures of growth, most of all on the nitrides, against 79 K for guessing their median. In 11 temperatures of decomposition, many only bounds and none on Cu or Ni, it was off by 264 K (51%; +264 K), or 135 K (26%; +84 K) with graphite, against 66 K. Those figures count as 650 °C the 2 that didn't grow below that, and the 7 that didn't decompose (1 with graphite).", "Against the tabulated enthalpies of 26 whole reactions of 12 precursors (halides, carbonyls and RuO₄), for each molecule of precursor, the mean absolute error was 1.57 eV (47% of the mean size) in rev-vdW-DF2, 1.59 (47%) in r²SCAN+rVV10, 1.94 (57%) in optB88-vdW and 1.76 (52%) in RPBE. Every one was too far uphill in every method, so the methods' spread doesn't show this error. VASP repeated three of them in all but RPBE, and was a further 0.05 to 0.36 eV uphill (2% to 13% of the error). In rev-vdW-DF2, 93 differences between them of over 0.3 eV (5.1 on average) were 15% off, and 95% had the right sign. So rev-vdW-DF2 missed our pass mark (0.5 eV and 15%). For 3 that burn two precursors' ligands, the mean absolute error was 5.53 eV (8.9% of the mean size) in rev-vdW-DF2, 4.46 (7.1%) in r²SCAN+rVV10, 5.67 (9.1%) in optB88-vdW and 4.88 (7.8%) in RPBE. So rev-vdW-DF2 missed our pass mark (the same).", "Against 15 barriers of small molecules on Ru, Rh, Ir and NiAl, derived from measurements (three are those of functionals that match molecular beams, one of them RPBE), the mean absolute error was 0.41 eV (46% of the mean size) in rev-vdW-DF2, 0.50 (55%) in r²SCAN+rVV10, 0.35 (39%) in optB88-vdW and 0.16 (18%) in RPBE. On average rev-vdW-DF2 put the 7 from the gas 0.56 eV (77%) too low, the 5 splittings on the surface 0.29 eV (31%) too low and the 3 recombinations 0.28 eV (22%) too high. In rev-vdW-DF2, 29 differences between them of over 0.2 eV (0.87 on average) were 58% off, and 86% had the right sign. So rev-vdW-DF2 missed our pass mark (0.2 eV and 25%, with differences under 50% off and 85% right in sign). RPBE met it. Trends between faces are barely tested. No measured case had a halogen, a precursor or a large ligand, or was on Mo or a silicide.", "Against 9 binding energies of H, O and small molecules on Ru, Rh and Ir, derived from measurements, the mean absolute error was 0.33 eV (29% of the mean size) in rev-vdW-DF2, 0.49 (43%) in r²SCAN+rVV10, 0.33 (29%) in optB88-vdW and 0.29 (25%) in RPBE. In rev-vdW-DF2, all of them were too strong. RPBE's error is mostly that of NH₃ and two alkanes, which it binds too weakly or not at all. In rev-vdW-DF2, 7 differences between them of over 0.2 eV (0.61 on average) were 25% off, and 100% had the right sign. So rev-vdW-DF2 missed our pass mark (0.2 eV and 25%, with differences under 50% off and 85% right in sign). Trends between faces are barely tested. No measured case had a halogen, a precursor or a large ligand, or was on Mo or a compound."], "this_network": {"fragments": 43, "steps": {"with a saddle": 68}, "layers": 11}, "how_steps_are_given": "Each functional's list is the reaction energy and the barrier (electronic, in eV), and log10 of the rate constant per second at 200, 300 and 400 °C. All are for the bare face, and count from reactants that lie apart, so crowding changes them. A rate is the constant times each reactant's coverage, and a landing's is for one site at its dose's pressure. The bonds and the prefactor are rev-vdW-DF2's, and the prefactor goes with the electronic barrier at 300 °C. The lists of fastest steps rank only scissions, chosen transfers and desorption, and not additions or most other reverse steps, which may be faster.", "cycle": {"simulation": "rev-vdW-DF2's at 200 °C", "outcome": "unlimited growth, with solid C favoured", "its last cycle's balance for each Ni atom, to two figures, without traces but with side reactions, which an endless supply of gas can make huge": "Ni(CH2CHCH2)2(g) + 410 HCHO(g) → Ni(s) + 3 C2H2(g) + 410 CO(g) + 420 H2(g)", "doubt": "For its gases to leave at 200 °C, the model's crowding has to weaken their binding: C2H2's by at least 1.1 eV. On a real face they may stay, or react in another way.", "route": "One closed route along that cycle's net flows, for one unit of Ni. Others run beside it, so its net reaction needn't be the balance. By rev-vdW-DF2's free energies, about 1e-2 Pa of each by-product would stop it, and the model lets none build up. On balance this route takes up no HCHO.", "net": {"reaction": "Ni(CH2CHCH2)2(g) → Ni(s) + 3 C2H2(g) + 2 H2(g)", "electronic energy, and free energy at 200, 300 and 400 °C with each gas at 1 bar, in eV": {"rev-vdW-DF2": [6.2, 2.86, 2.29, 1.71], "r²SCAN+rVV10": [6.66, 3.32, 2.75, 2.17], "optB88-vdW": [6.02, 2.68, 2.11, 1.53], "RPBE": [5.85, 2.51, 1.94, 1.36]}, "agreement": "The functionals agree on the sign at 300 °C, where they differ by up to 0.81 eV, or 36% of its mean size.", "by_other_methods": {"about": "Enthalpy at 298 K, partly from measurement. The gases and the solid's free atoms are in each method, in Gaussians, with rev-vdW-DF2's vibrations. The atoms condense by their elements' measured enthalpies of sublimation (CRC Handbook, 2000), and a compound forms from its elements in rev-vdW-DF2. It has no spin–orbit coupling, whose lowering of a heavy atom would put deposition further downhill. No rate or simulation uses it. Against the tabulated enthalpies of 12 reductions of gaseous halides and oxides by H₂, the mean absolute error was 0.46 eV (20% of the mean size) in ωB97M-V, 0.55 (23%) in ωB97M(2) and 0.35 (15%) in CCSD(T). So ωB97M-V missed our pass mark (0.5 eV and 15%). On the 26 reactions by which the slabs' methods were checked, the mean absolute error was 0.72 eV (21% of the mean size) in ωB97M-V, 0.85 (25%) in ωB97M(2) and 0.32 (9.4%) in CCSD(T). On the 3 that burn ligands, the mean absolute error was 1.68 eV (2.7% of the mean size) in ωB97M-V, 1.68 (2.7%) in ωB97M(2) and 0.32 (2.1%) in CCSD(T) (on the 1 that gave a value). No scored case had Rh or Ir. The double hybrid ωB97M(2) can break down on Ni and Co complexes: it gives 4.0 eV for Ni(CO)4 → Ni + 4 CO, over twice CCSD(T)'s 1.9. No scored case had Co.", "enthalpy_at_25_°C_eV": {"CCSD(T)": 5.37, "ωB97M-V": 4.76, "ωB97M(2)": 6.44}}}, "doses": [{"dose": "Ni(CH2CHCH2)2", "sum": "Ni(CH2CHCH2)2(g) → Ni(s) + 3 C2H2(g) + 2 H2(g)", "steps": [{"step": "Ni(CH2CHCH2)2(g) → Ni(CH2CHCH2)2*", "rev-vdW-DF2": [-2.07, 0.0, 3.8, 3.8, 3.8], "r²SCAN+rVV10": [-2.34, 0.0, 3.8, 3.8, 3.8], "optB88-vdW": [-1.94, 0.0, 3.8, 3.8, 3.8], "RPBE": [-0.03, 0.0, -0.3, -0.4, -0.4]}, {"step": "Ni(CH2CHCH2)2* → Ni(CH2CHCH2)(CH2CHCH)* + H*", "rev-vdW-DF2": [-0.48, 0.53, 8.9, 9.7, 10.3], "r²SCAN+rVV10": [-0.52, 0.54, 8.9, 9.7, 10.3], "optB88-vdW": [-0.47, 0.57, 8.6, 9.4, 10.0], "RPBE": [-0.61, 0.6, 8.2, 9.2, 9.8], "bonds_at_the_saddle": "C–H 1.74 Å", "log10_prefactor": 14.4}, {"step": "Ni(CH2CHCH2)(CH2CHCH)* → Ni(CH2CHCH2)* + CH2CHCH*", "rev-vdW-DF2": [0.31, 0.48, 7.5, 8.3, 8.9], "r²SCAN+rVV10": [0.43, 0.43, 8.3, 8.9, 9.4], "optB88-vdW": [0.3, 0.52, 7.1, 7.9, 8.6], "RPBE": [0.16, 0.76, 4.6, 5.9, 6.8], "bonds_at_the_saddle": "Ni–C 3.12 Å", "log10_prefactor": 12.5}, {"step": "Ni(CH2CHCH2)* → Ni* + CH2CHCH2*", "rev-vdW-DF2": [0.11, 0.42, 7.8, 8.5, 9.0], "r²SCAN+rVV10": [-0.05, 0.32, 8.9, 9.4, 9.8], "optB88-vdW": [0.26, 0.46, 7.4, 8.1, 8.7], "RPBE": [0.72, 0.9, 2.7, 4.3, 5.4], "bonds_at_the_saddle": "Ni–C 2.65 Å", "log10_prefactor": 12.2}, {"step": "CH2CHCH2* → CH2CHCH* + H*", "rev-vdW-DF2": [0.0, 0.55, 8.3, 9.1, 9.7], "r²SCAN+rVV10": [0.01, 0.59, 7.9, 8.8, 9.4], "optB88-vdW": [0.04, 0.6, 7.8, 8.7, 9.4], "RPBE": [0.07, 0.62, 7.5, 8.5, 9.2], "bonds_at_the_saddle": "C–H 1.75 Å", "log10_prefactor": 14.0}, {"step": "CH2CHCH* → CHCHCH* + H*", "times": "2", "rev-vdW-DF2": [-0.13, 0.45, 9.5, 10.1, 10.6], "r²SCAN+rVV10": [-0.06, 0.5, 8.9, 9.7, 10.3], "optB88-vdW": [-0.11, 0.49, 9.0, 9.8, 10.3], "RPBE": [-0.05, 0.51, 8.8, 9.6, 10.2], "bonds_at_the_saddle": "C–H 1.70 Å", "log10_prefactor": 14.1}, {"step": "CHCHCH* → C2H2* + CH*", "times": "2", "rev-vdW-DF2": [-0.28, 0.75, 5.2, 6.6, 7.6], "r²SCAN+rVV10": [-0.17, 0.81, 4.7, 6.1, 7.1], "optB88-vdW": [-0.23, 0.83, 4.5, 6.0, 7.0], "RPBE": [-0.25, 0.81, 4.7, 6.1, 7.2], "bonds_at_the_saddle": "C–C 1.98 Å", "log10_prefactor": 13.2}, {"step": "2 CH* → C2H2*", "rev-vdW-DF2": [-0.32, 0.75, 5.0, 6.5, 7.4], "r²SCAN+rVV10": [-0.52, 0.66, 6.0, 7.3, 8.1], "optB88-vdW": [-0.28, 0.78, 4.6, 6.1, 7.2], "RPBE": [-0.31, 0.78, 4.7, 6.2, 7.2], "bonds_at_the_saddle": "C–C 1.90 Å", "log10_prefactor": 13.0}, {"step": "C2H2* → C2H2(g)", "times": "3", "rev-vdW-DF2": [2.83, 2.83, -12.8, -7.6, -4.0], "r²SCAN+rVV10": [2.99, 2.99, -14.6, -9.1, -5.3], "optB88-vdW": [2.65, 2.65, -10.9, -6.1, -2.7], "RPBE": [1.99, 1.99, -3.9, -0.3, 2.2], "log10_prefactor": 17.2}, {"step": "2 H* → H2*, with no saddle by assumption", "times": "2", "note": "Many starts of H2* fell apart as they relaxed on the learned potential PET-MAD, so the simulation lets it split and rejoin with no saddle, beside any path that has one. DFT didn't test that.", "reaction_energy_eV": {"rev-vdW-DF2": 0.82, "r²SCAN+rVV10": 0.85, "optB88-vdW": 0.79, "RPBE": 0.76}}, {"step": "H2* → H2(g)", "times": "2", "rev-vdW-DF2": [0.26, 0.26, 11.8, 12.2, 12.4], "r²SCAN+rVV10": [0.35, 0.35, 10.9, 11.4, 11.7], "optB88-vdW": [0.2, 0.2, 12.5, 12.7, 12.9], "RPBE": [0.0, 0.0, 13.0, 13.1, 13.1], "log10_prefactor": 14.4}, {"step": "Ni* → Ni(s)", "reaction_energy_eV": {"rev-vdW-DF2": -1.17, "r²SCAN+rVV10": -1.26, "optB88-vdW": -1.11, "RPBE": -1.05}}]}]}, "competing_reactions": {"fastest_steps_of_each_reactant_and_ligand": {"Ni(CH2CHCH2)2*": [{"step": "Ni(CH2CHCH2)2* → Ni(CH2CHCH2)* + CH2CHCH2*", "note": "Its top is the highest of several saddles.", "rev-vdW-DF2": [-0.16, 0.36, 9.3, 10.0, 10.5], "r²SCAN+rVV10": [-0.11, 0.38, 9.1, 9.8, 10.3], "optB88-vdW": [-0.21, 0.27, 10.2, 10.7, 11.1], "RPBE": [-0.51, 0.33, 9.6, 10.3, 10.7], "bonds_at_the_saddle": "Ni–C 3.30 Å", "log10_prefactor": 13.1}, {"step": "Ni(CH2CHCH2)2* → Ni(CH2CHCH2)(CH2CHCH)* + H*", "values": "as above"}, {"step": "Ni(CH2CHCH2)2* + H* → Ni(CH2CHCH2)* + CH3CHCH2*", "note": "Its top is the highest of several saddles.", "rev-vdW-DF2": [0.09, 1.1, 1.6, 3.6, 5.1], "r²SCAN+rVV10": [0.2, 1.1, 1.6, 3.7, 5.2], "optB88-vdW": [-0.09, 1.1, 1.6, 3.7, 5.2], "RPBE": [-0.59, 1.1, 1.6, 3.7, 5.2], "bonds_at_the_saddle": "Ni–C 2.07 Å, C–H 1.51 Å", "log10_prefactor": 13.4}, {"step": "Ni(CH2CHCH2)2* → Ni(CH2CHCH2)2(g)", "rev-vdW-DF2": [2.07, 2.07, -4.6, -0.7, 2.0], "r²SCAN+rVV10": [2.34, 2.34, -7.5, -3.1, 0.0], "optB88-vdW": [1.94, 1.94, -3.2, 0.5, 3.0], "RPBE": [0.03, 0.03, 13.0, 13.1, 13.1], "log10_prefactor": 17.6}], "HCHO*": [{"step": "HCHO* → HCO* + H*", "rev-vdW-DF2": [-0.39, 0.33, 11.1, 11.5, 11.8], "r²SCAN+rVV10": [-0.24, 0.41, 10.2, 10.8, 11.2], "optB88-vdW": [-0.32, 0.41, 10.2, 10.8, 11.2], "RPBE": [-0.35, 0.35, 10.9, 11.3, 11.6], "bonds_at_the_saddle": "C–H 1.55 Å", "log10_prefactor": 14.4}, {"step": "HCHO* → HCHO(g)", "rev-vdW-DF2": [1.02, 1.02, 7.0, 8.7, 9.9], "r²SCAN+rVV10": [1.3, 1.3, 4.0, 6.2, 7.8], "optB88-vdW": [1.02, 1.02, 7.0, 8.7, 9.9], "RPBE": [0.23, 0.23, 13.0, 13.1, 13.1], "log10_prefactor": 17.7}, {"step": "HCHO* → CH2* + O*", "rev-vdW-DF2": [-0.54, 0.82, 5.0, 6.4, 7.4], "r²SCAN+rVV10": [-0.55, 0.79, 5.3, 6.6, 7.6], "optB88-vdW": [-0.46, 0.89, 4.2, 5.7, 6.8], "RPBE": [-0.39, 0.95, 3.6, 5.2, 6.4], "bonds_at_the_saddle": "C–O 1.80 Å", "log10_prefactor": 13.6}], "CH2CHCH2*": [{"step": "CH2CHCH2* → CH2CHCH* + H*", "values": "as above"}]}, "the_precursor_alone": {"about": "One dose and purge of the precursor on the clean face at 400 °C, in rev-vdW-DF2's simulation.", "gases_given_off_less_taken_up_per_nm2": {"C2H2(g)": 24, "H2(g)": 24, "Ni(CH2CHCH2)2(g)": -9.5}, "left_on_each_nm2": {"C2*": 4.7, "C*": 0.093}, "one_of_its_routes": "Ni(CH2CHCH2)2(g) → Ni(s) + 3 C2H2(g) + 2 H2(g)", "steps": [{"step": "Ni(CH2CHCH2)2(g) → Ni(CH2CHCH2)2*", "values": "as above"}, {"step": "Ni(CH2CHCH2)2* → Ni(CH2CHCH2)(CH2CHCH)* + H*", "values": "as above"}, {"step": "Ni(CH2CHCH2)(CH2CHCH)* → Ni(CH2CHCH2)* + CH2CHCH*", "values": "as above"}, {"step": "Ni(CH2CHCH2)* → Ni* + CH2CHCH2*", "values": "as above"}, {"step": "CH2CHCH2* → CH2CHCH* + H*", "values": "as above"}, {"step": "CH2CHCH* → CHCHCH* + H*", "times": "2", "values": "as above"}, {"step": "CHCHCH* → C2H2* + CH*", "times": "2", "values": "as above"}, {"step": "2 CH* → C2H2*", "values": "as above"}, {"step": "C2H2* → C2H2(g)", "times": "3", "values": "as above"}, {"step": "2 H* → H2*, with no saddle by assumption", "times": "2", "values": "as above"}, {"step": "H2* → H2(g)", "times": "2", "values": "as above"}, {"step": "Ni* → Ni(s)", "values": "as above"}]}, "by_thermodynamics": {"about": "Each reactant's most favourable overall reaction by itself or with the film, whatever its rate, among the calculated solids and this network's gases, by rev-vdW-DF2's free energy at 300 °C.", "Ni(CH2CHCH2)2": {"reaction": "Ni(CH2CHCH2)2(g) → Ni(s) + 7/2 C(s) + 5/2 CH4(g)", "electronic energy, and free energy at 200, 300 and 400 °C with each gas at 1 bar, in eV": {"rev-vdW-DF2": [-3.86, -4.63, -4.77, -4.91], "r²SCAN+rVV10": [-4.01, -4.77, -4.92, -5.06], "optB88-vdW": [-3.89, -4.66, -4.8, -4.94], "RPBE": [-3.27, -4.04, -4.18, -4.32]}, "agreement": "The functionals agree on the sign at 300 °C, where they differ by up to 0.74 eV, or 16% of its mean size."}, "HCHO": {"reaction": "HCHO(g) → 1/2 CO2(g) + 1/2 CH4(g)", "electronic energy, and free energy at 200, 300 and 400 °C with each gas at 1 bar, in eV": {"rev-vdW-DF2": [-1.35, -1.21, -1.19, -1.17], "r²SCAN+rVV10": [-1.45, -1.31, -1.29, -1.28], "optB88-vdW": [-1.33, -1.19, -1.17, -1.15], "RPBE": [-1.36, -1.22, -1.21, -1.19]}, "agreement": "The functionals agree on the sign at 300 °C, where they differ by up to 0.12 eV, or 10% of its mean size."}}, "decomposition_in_the_gas": {"method": "Single points in Gaussian bases in our DFT code, on PBE0-D3(BJ) structures, for the single steps that a search with the learned potential OrbMol-v2 found likeliest. Saddles have transition-state theory's rates, and bonds that break without one a ceiling, from rejoining at every collision. The rates are for 10 Pa of the vapour in 100 Pa of N2, and are forward ones alone, so less is lost where the products rejoin. Surfaces, chains and routes of several steps aren't counted, and can be far faster. Against 5 measured rates of silanes' and aluminium alkyls' eliminations at high pressure, the rates were off by a mean factor of 18.1 in ωB97M-V, 19.8 in PBE0-D3(BJ) and 86.0 in r²SCAN-D4. As free-energy barriers, in ωB97M-V, 8 differences between them of over 0.2 eV (0.68 on average) were 29% off, and 100% had the right sign. So ωB97M-V missed our pass mark (tenfold, with differences under 50% off and 85% right in sign). No transition metal's rate was checked, nor the slowing at low pressure. These rates aren't in the simulation.", "Ni(CH2CHCH2)2": {"fastest_at_400_°C": "Ni(CH2CHCH2)2 → Ni + CH2CHCH2CH2CHCH2", "doubts": ["Some of these results are doubtful; see the notes after them."], "log10 of a ceiling on the calculated channels' forward rate per second at 200, 300 and 400 °C": {"ωB97M-V": [-9.1, -4.5, -1.2], "PBE0-D3(BJ)": [-11.0, -6.0, -2.5], "r²SCAN-D4": [-18.6, -11.8, -7.0], "ωB97M(2)": [-25.7, -17.7, -12.1], "CCSD(T)": [-18.4, -12.1, -7.7]}, "notes_on_the_results": {"doubts": ["The fastest channel, Ni(CH2CHCH2)2 → Ni + CH2CHCH2CH2CHCH2, needs a change of spin, so its real rate may be lower by many powers of ten.", "ωB97M-V's energy of Ni(CH2CHCH2)2 → Ni + CH2CHCH2CH2CHCH2 is 84 kJ/mol below CCSD(T)'s 334 (both electronic), so the main value is unsure.", "The energy of Ni(CH2CHCH2)2 → Ni + CH2CHCH2CH2CHCH2 by ωB97M(2) lies 66 kJ/mol outside the other functionals' 250 to 357 (all electronic). Either side may be wrong."]}}, "HCHO": {"fastest_at_400_°C": "HCHO → CO + H2", "log10 of the calculated channels' forward rate per second at 200, 300 and 400 °C": {"ωB97M-V": [-27.2, -20.6, -16.0], "PBE0-D3(BJ)": [-26.6, -20.1, -15.5], "r²SCAN-D4": [-25.1, -18.9, -14.5], "ωB97M(2)": [-28.1, -21.3, -16.5], "CCSD(T)": [-27.1, -20.5, -15.9]}}}}, "simulated_growth": {"about": "Simulated every 25 °C. Growth is the metal's atoms a nm² in the last cycle, and counts from 0.15. It's unlimited, as in chemical vapour deposition, if it's over 30 or if a dose of the precursor by itself still deposits over a quarter as much after 200 to 1,900 s of it, on the shared steps, which lack any traps or routes that this cycle's add. That deposit may then still be changing, by tenfold or more. What one reactant deposits otherwise is named at about that share, and etching is a net loss of the metal. Such rates assume an endless supply of gas. Self-limited growth needn't be saturated, since the cycle may clear the residues that stop a reactant by itself. A window is where growth is self-limited, the metal's share of the deposit is within 9 at.% of the film's, the precursor doesn't go on depositing with its residues, and no foreign solid is named. One is named only if it's favoured at the end of every dose (in unlimited growth, of the precursor's), among the elements and the incomplete set of compounds, nearly all binary, that were calculated. The face also has to hold over one atom a nm² of each of its foreign elements, even if only in whole ligands, so a solid may be favoured within a window too. Of several, the one that gains most for each of its atoms is named, though another may be more stable. Wherever growth passed those tests as self-limited, up to five cycles were also run with the precursor's dose 100 times as long, and likewise with that of any co-reactant with Al or Zn. The precursor's part of a deposit is its metal, and that co-reactant's is all the rest. Unless that part was then under 4.5 atoms a nm², or under 7.5 times the usual growth, whole runs followed with the dose 10 and 100 times as long, and one that swings gives its mean. A rise from one length to the next is steep if each usual dose's length adds over 0.15 atoms a nm², and over a quarter of the usual growth. Growth doesn't count as self-limited where that part passes 45 atoms a nm² (80 for the precursor on a metal, with a co-reactant of Si or B, or with one of Al or Zn where the precursor alone deposits under 0.15) with or after a steep rise, even if it then levels off. Where the hundredfold dose gave under 45, but over 13.5 and over 22.5 times the usual growth, a dose 1,000 times as long was run too, which counts only if its own rise is steep. All those runs start from the clean face, which a longer dose can poison sooner, so a rise can be missed. The amounts are given up to 400 °C, and not for the further runs. All four functionals put every checked deposition from a halide, a carbonyl or RuO4 too far uphill, by about half of its enthalpy's mean size, so a lack of growth, or etching, may be false even where they agree.", "doubt": "With no Hubbard U, rev-vdW-DF2 forms NiO from its elements with a static energy of -1.50 eV, 40% less in size than r²SCAN+rVV10's -2.51, so it may miss an oxide. The precursor's carbon has no sink in the model's main runs, so any that stays shuts the face, and limits the growth by assumption. A lack of deposition by the precursor alone, or a window's upper end, is therefore no sign that it's stable. In the other limit, if its carbon can also become graphite with no barrier, which may be too easy, the precursor alone first goes on depositing at 150 °C in rev-vdW-DF2. Only bare C atoms and chains become graphite, so any other fragments can jam the face, and delay that by over 100 K.", "rev-vdW-DF2": {"outcomes": {"50 to 175 °C": "no growth of Ni, with solid C favoured", "200 to 400 °C": "unlimited growth, with solid C favoured", "425 to 475 °C": "unlimited growth, with solid C favoured; the precursor by itself deposits more if its residues can form Ni3C (which is unstable to its elements at 300 °C, and so stands for an impure film)", "500 to 650 °C": "unlimited growth, with solid C favoured"}, "°C": [100, 150, 200, 250, 300, 350, 400], "Ni in a cycle": [0, 0.036, 0.37, 1.2, 2.5, 4.8, 8.2], "Ni from the precursor alone, with no sink for its carbon": [0, 0.011, 0.11, 0.49, 1.3, 3.2, 7.0], "Ni from the precursor alone, if its residues can form solids, and its carbon graphite, with no barrier": [0, 0.76, 9.8, 160, 1800, 14000, 76000], "C left in broken ligands by its first dose": [10, 11, 9.6, 9.5, 9.5, 9.5, 9.5], "at_175_°C_where_the_cycles_give_no_growth": {"left_on_each_nm2": {"CHC*": 3.1, "C2H2*": 1.3, "CO*": 0.33, "O*": 0.3}, "most_limiting_step": "C2H2* → C2H2(g), in the dose and purge of HCHO. Its barrier on the bare face is 2.83 eV. Made ten times faster both ways, it raises the growth a few cycles later from 0.14 to 0.6, the most of 13 tried that pile up no residue. Over the last 20 of 200 more cycles the mean growth is 0.6 with that haste, and 0.14 without."}}, "r²SCAN+rVV10": {"outcomes": {"50 to 225 °C": "no growth of Ni, with solid C favoured", "250 °C": "self-limited growth, with solid C favoured", "275 °C": "growth, with solid C favoured; the deposit rises steeply with a longer dose of Ni(CH2CHCH2)2, to several layers", "300 to 650 °C": "unlimited growth, with solid C favoured"}, "°C": [100, 150, 200, 250, 300, 350, 400], "Ni in a cycle": [0, 0, 0.0086, 0.32, 0.76, 1.8, 2.7], "Ni from the precursor alone, with no sink for its carbon": [0, 0, 0.0081, 0.043, 0.26, 1.2, 2.2], "Ni from the precursor alone, if its residues can form solids, and its carbon graphite, with no barrier": [0, 0.62, 8.5, 140, 1700, 13000, 74000], "atoms a nm² in a cycle with longer doses of Ni(CH2CHCH2)2": {"250 °C": {"times as long": [1, 10, 100], "Ni": [0.32, 1.1, 8.0]}, "275 °C": {"times as long": [1, 10, 100, 1000], "Ni": [0.49, 2.6, 24, 230]}}, "C left in broken ligands by its first dose": [10, 11, 9.7, 9.5, 9.5, 9.5, 9.5], "at_225_°C_where_the_cycles_give_no_growth": {"left_on_each_nm2": {"CHC*": 3.2, "O*": 1.1, "C2*": 0.92, "CO*": 0.47}, "most_limiting_step": "CH2CH* + H* → C2H4*, in the dose and purge of HCHO. Its barrier on the bare face is 0.58 eV. Made ten times faster both ways, it raises the growth a few cycles later from 0.13 to 1.2, the most of 23 tried that pile up no residue. Over the last 20 of 200 more cycles the mean growth is 1.2 with that haste, and 0.13 without."}}, "optB88-vdW": {"outcomes": {"50 to 150 °C": "no growth of Ni, with solid C favoured", "175 to 650 °C": "unlimited growth, with solid C favoured"}, "°C": [100, 150, 200, 250, 300, 350, 400], "Ni in a cycle": [0.007, 0.13, 0.72, 3.5, 18, 51, 77], "Ni from the precursor alone, with no sink for its carbon": [0, 0.051, 0.25, 2.0, 14, 46, 75], "Ni from the precursor alone, if its residues can form solids, and its carbon graphite, with no barrier": [0.0069, 0.29, 5.3, 67, 790, 6300, 36000], "C left in broken ligands by its first dose": [13, 11, 9.5, 9.5, 9.5, 9.5, 9.5], "at_150_°C_where_the_cycles_give_no_growth": {"left_on_each_nm2": {"CH3C*": 3.4, "C2H2*": 1.2, "CHC*": 1.1, "CO*": 0.64}, "most_limiting_step": "C2H2* → C2H2(g), in the dose and purge of HCHO. Its barrier on the bare face is 2.65 eV. Made ten times faster both ways, it raises the growth a few cycles later from 0.13 to 0.38, the most of 14 tried that pile up no residue. Over the last 20 of 200 more cycles the mean growth is 0.38 with that haste, and 0.13 without."}}, "RPBE": {"outcomes": {"50 to 250 °C": "no growth of Ni, with solid C favoured", "275 to 575 °C": "no growth of Ni", "600 to 625 °C": "unlimited growth", "650 °C": "unlimited growth, with solid C favoured"}, "°C": [100, 150, 200, 250, 300, 350, 400], "Ni in a cycle": [0, 0, 0, 0.0083, 0.018, 0.03, 0.045], "Ni from the precursor alone, with no sink for its carbon": [0, 0, 0, 0, 0.0069, 0.012, 0.02], "Ni from the precursor alone, if its residues can form solids, and its carbon graphite, with no barrier": [0, 0, 0.0061, 0.011, 0.019, 0.031, 0.047], "C left in broken ligands by its first dose": [0.0079, 0.019, 0.036, 0.067, 0.11, 0.18, 0.27], "at_400_°C_where_the_cycles_give_no_growth": {"left_on_each_nm2": {}, "most_limiting_step": "Ni(CH2CHCH2)2* → Ni(CH2CHCH2)* + CH2CHCH2*, in the dose and purge of Ni(CH2CHCH2)2. Its barrier on the bare face is 0.33 eV. Made ten times faster both ways, it raises the growth a few cycles later from 0.045 to 0.31, the most of 21 tried that pile up no residue. Over the last 20 of 200 more cycles the mean growth is 0.31 with that haste, and 0.045 without."}}, "rev-vdW-DF2, if every adsorbate crowds every other": {"50 to 175 °C": "no growth of Ni, with solid C favoured", "200 to 650 °C": "unlimited growth, with solid C favoured"}}, "one_simulated_cycle": {"about": "Cycle 100 of rev-vdW-DF2's simulation at 200 °C, on each nm². Only the largest amounts are given.", "doses": [{"dose": "Ni(CH2CHCH2)2", "gases_given_off_less_taken_up": {"CO(g)": 1.2, "H2(g)": 1.0, "C2H2(g)": 0.44, "Ni(CH2CHCH2)2(g)": -0.37}, "left_after_its_purge": {"CHC*": 4.1, "O*": 0.57, "C2H2*": 0.41, "C2*": 0.23}}, {"dose": "HCHO", "gases_given_off_less_taken_up": {"HCHO(g)": -150, "H2(g)": 150, "CO(g)": 150, "C2H2(g)": 0.67, "CO2(g)": 0.013}, "left_after_its_purge": {"CHC*": 3.6, "CO*": 1.2, "O*": 0.57, "C2H2*": 0.3, "C2*": 0.23}}]}, "simulated_window_up_to_400_°C": {"rev-vdW-DF2": "none", "r²SCAN+rVV10": "none", "optB88-vdW": "none", "RPBE": "none", "agreement": "No functional has one.", "rev-vdW-DF2, if every adsorbate crowds every other": "none", "self-limited growth, without the window's other conditions": {"rev-vdW-DF2": "none", "r²SCAN+rVV10": "250 °C", "optB88-vdW": "none", "RPBE": "none"}}}